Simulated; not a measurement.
{"material": "amorphous SiO₂/largely crystalline HfO₂ with an oxide layer of 75% P and 25% Ga", "family": "dipole layers between amorphous silica and largely crystalline hafnia", "design": {"dopant": "P", "codopant": "Ga", "share": 25}, "added_cations_1e14_per_cm2": {"Ga": 1.81, "P": 5.44}, "method": "Learned potentials made this structure. NEP89 quenched the two films, and PET-MAD relaxed them, and then, with every mass set to 25 u, melted the middle of the stack at 5000 K, held it at 3200 K for 4.5 ps, cooled it to 1400 K in 9 ps and then to 100 K, and relaxed it. r²SCAN at 500 eV (PAW, Γ point, dipole correction) then relaxed it for up to 12 steps, towards 0.12 eV/Å. Atoms tagged 0 stayed where the potentials put them, and those tagged 2 moved as one body. The undoped stacks' and crystalline oxides' values were calculated beforehand in the DFT code, with the same PAW files. A threshold shift is the vacuum step of a blank, which is the same stack with a layer of HfO₂, less this stack's. In trials with P alone, no chain of bonds joined the silica to the hafnia in 3 of 16 cells. The shift of such a cell is that of two separate faces with the oxide between them, and not of a bonded gate stack.", "check_against_measurements": "This method missed its check: for six elements, differences between mean shifts were 0.32 V off, where 0.25 was allowed and predicting no change gives 0.44. That supports a large change's direction, and not its size. The other quantities are unchecked. No measured shift was compared for Ga. No measured shift was compared for P.", "limits": "There is no silicon channel, gate metal or fixed charge, and the layer was put at the interface by hand. The potentials have no explicit long-range electrostatics. PET-MAD's energies favour large dipoles more than r²SCAN's do, so it probably exaggerates differences between layers. The slab's free faces can set its gap. The melt's height is fixed by an assumed volume for each oxide, which the added thickness mostly repeats.", "note": "This is one small glass. Its step scatters from glass to glass by 0.6 to 1.2 V, depending on the layer, so only the mean of many is a prediction. A state's shares are as the DFT code divides it among the atoms, and another division would give other shares.", "zero_of_the_shifts": "The blank only adds HfO₂ to HfO₂, which should shift nothing, yet its vacuum step lies 0.26 ± 0.05 V from that of the stack with no layer, for an unknown cause. So the zero of these shifts is unsure by about that much, and those from the blank were mostly more negative than the measured ones.", "threshold_shift_of_all_cells_V": {"mean": -0.287, "standard_error": 0.1, "cells": 124, "mean_from_the_stack_with_no_layer": -0.021}, "r2SCAN": {"vacuum_step_hafnia_less_silica_eV": -1.562, "slab_gap_eV": 3.363, "highest_filled_state_shares": {"O": 0.96, "Si": 0.0, "Hf": 0.04, "P": 0.0, "Ga": 0.0}, "lowest_empty_state_shares": {"O": 0.39, "Si": 0.0, "Hf": 0.6, "P": 0.01, "Ga": 0.0}, "threshold_shift_V": -0.098, "largest_force_left_eV_per_angstrom": 2.229, "dopants": {"Ga": {"effective_coordination_number": 3.8, "oxygen_bond_angstrom": 1.847, "share_of_its_oxygens_on_Si": 0.22, "share_of_its_oxygens_on_Hf": 0.56}, "P": {"effective_coordination_number": 3.95, "oxygen_bond_angstrom": 1.533, "share_of_its_oxygens_on_Si": 0.12, "share_of_its_oxygens_on_Hf": 0.75}}, "Si_O_Si_bridges": 44, "oxygens_on_one_Si": 8, "O_O_bonds": 0}, "structure_from_the_learned_potentials": {"cell_angstrom": [10.5, 10.5, 30.0], "elements": "O O O O O O Si O O O O Si O Si O O O O O O Si Si O O O Si O O Si Si O O Si O O O Si Si O O O Si O Si O Si O O O O O Si Si Si O O Si Si O Si O Si O Si O O O Si O O O Si O Hf Hf O O Hf O Hf Hf O O Hf O O Hf O O O O O Hf Hf Hf O O O O O O Hf O Hf O O O Hf O Hf O Hf Hf Hf O O Hf O O O O O O Hf O O O O O O O O Hf O O O Hf Hf O O Hf Hf O O O P P O P O O O O O Ga O O O P P O O O O O P O O O Ga", "tags": "01110010100100101010101110010100001011001011010001100111001001001101110112221122112222222111111122212222122211122111112121111222112112212122211111111111111111111111111111", "positions_angstrom": [[5.513, 0.102, 5.562], [9.575, 0.534, 9.683], [0.604, 5.604, 13.144], [6.505, 7.091, 10.156], [1.048, 9.253, 6.325], [4.401, 6.578, 8.45], [4.405, 3.538, 9.704], [0.268, 1.223, 5.521], [1.681, 0.535, 13.187], [9.171, 1.807, 7.507], [7.974, 6.078, 5.393], [1.939, 2.109, 12.921], [6.774, 4.021, 6.371], [9.333, 6.546, 8.134], [7.669, 1.182, 11.363], [2.059, 8.61, 8.639], [8.223, 9.042, 10.687], [5.366, 3.629, 8.452], [9.178, 6.738, 9.732], [2.837, 3.448, 9.012], [5.198, 7.651, 9.383], [8.251, 4.642, 6.171], [4.508, 4.843, 10.688], [8.218, 6.788, 12.14], [5.39, 4.087, 13.107], [6.03, 10.327, 8.576], [4.247, 4.987, 6.408], [5.96, 10.457, 10.153], [10.263, 1.562, 8.659], [2.419, 8.366, 10.215], [8.074, 7.434, 7.58], [4.642, 2.486, 6.154], [9.298, 1.867, 5.887], [9.106, 3.44, 5.449], [9.893, 10.388, 12.156], [2.879, 0.58, 6.061], [6.029, 1.167, 11.21], [1.677, 5.763, 11.91], [4.71, 0.629, 8.035], [7.489, 8.835, 5.466], [2.126, 10.425, 18.199], [4.408, 0.924, 6.445], [1.769, 7.114, 11.031], [0.924, 9.934, 12.312], [7.22, 0.104, 7.522], [4.589, 5.196, 12.271], [5.75, 8.758, 8.339], [9.016, 5.047, 7.56], [2.831, 7.26, 6.505], [2.21, 2.317, 11.312], [1.759, 9.645, 10.975], [1.318, 0.357, 6.441], [1.547, 7.996, 7.232], [1.644, 3.299, 10.133], [3.044, 5.396, 12.695], [1.267, 4.701, 10.789], [7.268, 7.373, 6.146], [4.265, 6.544, 6.828], [6.732, 6.482, 14.739], [5.257, 3.793, 6.84], [1.049, 0.831, 7.978], [8.018, 7.421, 10.7], [5.643, 7.14, 6.186], [7.098, 10.354, 5.91], [5.149, 2.373, 10.559], [4.032, 8.248, 10.366], [0.276, 7.023, 7.514], [8.773, 0.035, 10.984], [0.668, 3.89, 15.451], [0.274, 2.858, 9.432], [8.124, 0.929, 5.249], [0.036, 4.268, 13.936], [2.22, 9.411, 20.862], [0.452, 1.926, 24.321], [0.453, 7.181, 24.319], [5.705, 3.079, 24.742], [3.985, 1.558, 17.601], [5.161, 2.343, 13.947], [9.206, 8.33, 24.744], [9.203, 9.766, 23.215], [9.35, 9.528, 16.729], [8.342, 1.646, 20.25], [2.197, 8.328, 24.745], [7.452, 7.182, 24.324], [7.452, 0.676, 22.734], [3.952, 0.676, 22.732], [2.202, 4.515, 23.222], [5.703, 8.33, 24.751], [9.203, 5.888, 24.692], [8.481, 6.603, 19.327], [5.734, 1.975, 20.138], [4.038, 7.141, 20.165], [5.168, 6.173, 16.559], [1.418, 6.79, 17.266], [6.747, 0.24, 19.947], [9.986, 8.431, 20.577], [7.456, 3.403, 22.927], [3.952, 5.928, 22.737], [0.456, 5.919, 22.739], [5.597, 9.644, 21.17], [0.454, 3.393, 22.93], [3.952, 7.179, 24.323], [5.7, 0.638, 24.689], [2.201, 9.764, 23.214], [2.561, 4.349, 20.995], [0.452, 8.643, 22.921], [2.205, 5.886, 24.693], [5.704, 4.519, 23.218], [0.922, 8.503, 13.173], [0.711, 9.576, 19.512], [1.92, 4.654, 17.468], [5.702, 9.767, 23.22], [9.206, 4.517, 23.221], [5.612, 2.78, 17.791], [7.41, 3.615, 18.667], [5.972, 1.729, 15.837], [4.046, 2.942, 20.82], [3.44, 6.593, 17.543], [2.2, 3.075, 24.75], [6.966, 1.04, 18.09], [3.953, 3.402, 22.933], [10.449, 3.14, 17.803], [5.692, 4.264, 21.177], [3.171, 5.599, 19.511], [10.255, 5.587, 17.024], [9.201, 0.636, 24.688], [3.953, 8.65, 22.934], [0.452, 0.669, 22.736], [5.296, 0.954, 12.617], [9.767, 0.224, 18.306], [7.451, 5.929, 22.74], [1.202, 6.365, 19.446], [7.453, 3.488, 20.666], [9.203, 3.078, 24.747], [5.701, 5.888, 24.692], [4.491, 7.201, 14.962], [7.453, 1.932, 24.317], [10.087, 6.451, 20.609], [7.452, 8.65, 22.933], [2.201, 0.634, 24.686], [3.951, 1.928, 24.318], [8.76, 2.063, 18.233], [4.333, 3.963, 19.013], [9.122, 4.619, 21.04], [8.991, 4.6, 14.139], [0.53, 4.251, 16.948], [5.666, 7.411, 13.943], [8.058, 0.141, 15.657], [7.611, 7.554, 18.503], [4.457, 10.088, 19.048], [5.295, 6.635, 12.626], [6.132, 8.77, 13.696], [8.341, 2.488, 16.271], [8.304, 7.921, 17.168], [4.006, 8.881, 20.601], [9.486, 7.598, 14.624], [0.434, 8.432, 17.877], [5.339, 4.258, 16.465], [3.384, 0.639, 18.66], [7.498, 1.563, 15.378], [0.555, 2.947, 13.172], [1.401, 7.321, 15.323], [3.179, 2.491, 13.868], [7.339, 8.866, 19.23], [6.332, 6.821, 18.065], [0.387, 8.197, 14.578], [7.388, 1.989, 13.953], [0.264, 9.54, 15.332], [2.98, 1.499, 19.888], [8.382, 6.268, 13.826]]}, "structure_after_r2SCAN": {"cell_angstrom": [10.5, 10.5, 30.0], "elements": "O O O O O O Si O O O O Si O Si O O O O O O Si Si O O O Si O O Si Si O O Si O O O Si Si O O O Si O Si O Si O O O O O Si Si Si O O Si Si O Si O Si O Si O O O Si O O O Si O Hf Hf O O Hf O Hf Hf O O Hf O O Hf O O O O O Hf Hf Hf O O O O O O Hf O Hf O O O Hf O Hf O Hf Hf Hf O O Hf O O O O O O Hf O O O O O O O O Hf O O O Hf Hf O O Hf Hf O O O P P O P O O O O O Ga O O O P P O O O O O P O O O Ga", "tags": "01110010100100101010101110010100001011001011010001100111001001001101110112221122112222222111111122212222122211122111112121111222112112212122211111111111111111111111111111", "positions_angstrom": [[5.513, 0.102, 5.562], [9.555, 0.546, 9.674], [0.588, 5.801, 13.114], [6.488, 7.094, 10.16], [1.048, 9.253, 6.325], [4.401, 6.578, 8.45], [4.4, 3.558, 9.702], [0.268, 1.223, 5.521], [1.596, 0.741, 13.172], [9.171, 1.807, 7.507], [7.974, 6.078, 5.393], [1.865, 2.315, 12.972], [6.774, 4.021, 6.371], [9.333, 6.546, 8.134], [7.673, 1.202, 11.398], [2.059, 8.61, 8.639], [8.199, 9.06, 10.665], [5.366, 3.629, 8.452], [9.164, 6.748, 9.729], [2.837, 3.448, 9.012], [5.188, 7.658, 9.381], [8.251, 4.642, 6.171], [4.506, 4.887, 10.659], [8.208, 6.814, 12.128], [5.343, 4.193, 13.09], [6.03, 10.327, 8.576], [4.247, 4.987, 6.408], [5.962, 10.506, 10.153], [10.263, 1.562, 8.659], [2.421, 8.463, 10.217], [8.074, 7.434, 7.58], [4.642, 2.486, 6.154], [9.298, 1.867, 5.887], [9.106, 3.44, 5.449], [9.888, 10.402, 12.124], [2.879, 0.58, 6.061], [6.035, 1.207, 11.222], [1.629, 5.879, 11.861], [4.71, 0.629, 8.035], [7.489, 8.835, 5.466], [2.053, 11.058, 18.435], [4.408, 0.924, 6.445], [1.725, 7.265, 11.06], [0.944, 10.075, 12.302], [7.22, 0.104, 7.522], [4.547, 5.282, 12.231], [5.75, 8.758, 8.339], [9.016, 5.047, 7.56], [2.831, 7.26, 6.505], [2.154, 2.532, 11.378], [1.819, 9.776, 10.985], [1.318, 0.357, 6.441], [1.547, 7.996, 7.232], [1.616, 3.407, 10.11], [2.993, 5.454, 12.626], [1.223, 4.847, 10.696], [7.268, 7.373, 6.146], [4.265, 6.544, 6.828], [6.676, 6.772, 14.718], [5.257, 3.793, 6.84], [1.049, 0.831, 7.978], [8.003, 7.44, 10.686], [5.643, 7.14, 6.186], [7.098, 10.354, 5.91], [5.131, 2.409, 10.591], [4.03, 8.288, 10.357], [0.276, 7.023, 7.514], [8.756, 0.046, 10.972], [0.726, 4.352, 15.547], [0.269, 2.869, 9.433], [8.124, 0.929, 5.249], [0.041, 4.55, 14.023], [2.109, 10.043, 21.098], [0.338, 2.629, 24.557], [0.338, 7.884, 24.555], [5.591, 3.782, 24.979], [3.88, 2.196, 17.806], [5.09, 2.475, 13.932], [9.092, 9.033, 24.98], [9.089, 10.469, 23.451], [9.439, 10.119, 16.904], [8.222, 2.128, 20.349], [2.083, 9.031, 24.981], [7.338, 7.885, 24.56], [7.338, 1.38, 22.971], [3.837, 1.379, 22.968], [2.088, 5.218, 23.458], [5.588, 9.033, 24.988], [9.088, 6.591, 24.929], [8.394, 7.203, 19.362], [5.666, 2.488, 20.686], [3.828, 7.736, 20.327], [4.969, 6.778, 16.614], [1.237, 7.242, 17.449], [6.506, 0.769, 20.106], [9.907, 8.996, 20.739], [7.342, 4.106, 23.164], [3.838, 6.631, 22.973], [0.341, 6.622, 22.976], [5.479, 10.153, 21.408], [0.34, 4.096, 23.166], [3.838, 7.882, 24.56], [5.585, 1.342, 24.925], [2.087, 10.467, 23.45], [2.476, 4.986, 21.222], [0.338, 9.346, 23.157], [2.091, 6.589, 24.93], [5.59, 5.222, 23.454], [0.982, 8.732, 13.276], [0.635, 10.163, 19.704], [1.738, 5.08, 17.696], [5.588, 10.47, 23.456], [9.092, 5.22, 23.457], [5.498, 3.449, 17.867], [7.223, 4.139, 18.946], [5.772, 2.135, 15.925], [3.987, 3.554, 21.091], [3.266, 7.096, 17.654], [2.086, 3.778, 24.986], [6.668, 1.642, 18.295], [3.838, 4.105, 23.169], [10.211, 3.56, 17.75], [5.61, 4.878, 21.406], [3.043, 6.133, 19.69], [10.124, 6.023, 17.07], [9.087, 1.339, 24.924], [3.839, 9.353, 23.171], [0.338, 1.372, 22.972], [5.348, 1.052, 12.668], [9.718, 0.773, 18.528], [7.337, 6.632, 22.976], [1.033, 6.875, 19.596], [7.329, 3.962, 20.931], [9.088, 3.781, 24.984], [5.586, 6.591, 24.928], [4.444, 7.592, 14.868], [7.338, 2.636, 24.553], [9.914, 7.021, 20.745], [7.337, 9.353, 23.169], [2.087, 1.337, 24.922], [3.837, 2.632, 24.554], [8.52, 2.531, 18.355], [4.268, 4.526, 19.239], [8.967, 5.23, 21.261], [9.004, 4.87, 14.284], [0.413, 4.69, 17.027], [5.637, 7.616, 13.837], [8.142, 1.018, 16.179], [7.505, 8.159, 18.557], [4.37, 10.744, 19.302], [5.22, 6.721, 12.616], [6.136, 8.923, 13.423], [7.76, 3.299, 16.559], [8.266, 8.613, 17.27], [3.862, 9.42, 20.934], [9.44, 7.849, 14.574], [0.423, 9.018, 18.013], [5.084, 4.888, 16.56], [3.305, 1.291, 18.886], [7.309, 2.209, 15.632], [0.525, 3.171, 13.33], [1.286, 7.737, 15.506], [3.131, 2.643, 13.906], [7.162, 9.412, 19.342], [6.259, 7.429, 18.023], [0.296, 8.513, 14.632], [7.349, 2.402, 14.163], [0.069, 9.893, 15.306], [2.914, 2.147, 20.113], [8.338, 6.496, 13.863]]}, "run_times": ["melt and quench of 2 cells with the learned potential PET-MAD, 64 runs (170 atoms): 2,056 to 5,456 s each on 4 vCPUs (AMD EPYC, Intel Xeon).", "r²SCAN relaxation, 127 runs (170 atoms): 117 to 1,226 s each on 16 vCPUs (AMD EPYC, Intel Xeon).", "HSE06 single point, 4 runs (170 atoms): 515 to 1,251 s each on 16 vCPUs (AMD EPYC, Intel Xeon)."]}